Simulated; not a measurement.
{"subject": "A step of wet etching: the Ge–O bond of Ge(OH)₃–OGe(OH)₃, attacked in water by H₂PO₄⁻, with 3 further water molecules", "context": "The cluster is a free molecule that stands for one site of GeO₂, with no lattice to hold it. The etchant is met in hot phosphoric acid. Clusters and etchants are crossed systematically, so this needn't be a workable etch, and one step's rate isn't a film's etch rate.", "cluster_smiles": "[OH][Ge]([OH])([OH])[O:2][Ge:1]([OH])([OH])[OH]", "etchant_smiles": "[O-:3]P(O)(O)=O", "numbered_atoms": "1 is the centre, 2 leaves it, and 3 or an atom like it attacks. Protons on N, O, S and halogens are free to move, so the names are of the starting forms.", "total_charge": -1, "method": {"search": "A learned potential (OrbMol-v2), with a correction for the solvent that we fitted to DFT, searched at random for the complexes, intermediates and saddles, with protons passing directly or by way of the other molecules. It kept only paths on which the named etchant breaks the named bond, though a water may bind the centre too, and which leave the cluster's other bonds whole. So an attack by another of the molecules, on another bond or on a capping group may be faster. Most of that search ran on a quicker network that we taught to copy the potential, which then refined the lowest. All structures are closed shells, so no path by way of radicals, or of the solid's own electrons and holes, was searched.", "structures_and_vibrations": "B3LYP-D4 in PySCF, in a C-PCM continuum of water with SMD's radii (but at least 2 Å for metals), then converged the lowest candidates, followed each saddle downhill to both its ends by relaxations in short steps, and gave the vibrations, by differences of its forces. Its basis is def2-SVP on H to F, and def2-TZVP on heavier atoms without the main groups' f functions, with diffuse functions on N, chalcogens and halogens. Every structure, vibration and energy here is from DFT or beyond. ", "energies": "Final energies are single points by PySCF, in the def2-TZVPD basis with density fitting, in SMD's continuum of water at 25 °C, with SMD18's radii for Br and I and at least 2 Å for each metal. Elements past Kr have def2's scalar-relativistic core potentials, and there is no other relativity, no spin–orbit coupling and no counterpoise correction. The second continuum is C-PCM, with 1.2 times the van der Waals radii (1.32 Å for H, and at least 2.4 Å for metals) and no surface tensions. The values in a vacuum are on the same structures. There most ions with two or more negative charges don't bind their last electrons, which only the basis holds in. CCSD(T) is a composite estimate of its basis limit in a vacuum, with ωB97M-V's solvation energy added: Hartree–Fock in quadruple zeta, MP2's correlation extrapolated from triple and quadruple zeta (both by PySCF), and Psi4's DLPNO-CCSD(T) less its local MP2 in triple zeta, with its normal cut-offs, but for a tight one on pairs and looser ones on triples. The bases are jun-cc-pV(n+d)Z for H, B to F and Al to Cl, cc-pwCVnZ for the d block, and aug-cc-pwCVnZ less its highest diffuse shell for the heavier p block, with core potentials from Cu on. The d block's outer cores and the heavier p block's d shells are correlated, and other cores are frozen. On 14 small reactions of ours, the local approximation was 0.014 eV (0.6% of their mean size) from canonical CCSD(T) on average, and at most 0.04 eV (3%), and bound every complex a little too weakly.", "charges_and_bond_orders": "Charges, Wiberg's bond orders (both in intrinsic atomic orbitals) and frontier levels are ωB97M-V's in SMD. Atoms are numbered by their lines in that point's own structure, and angles are in degrees.", "free_energies": "A free energy adds to each method's energy the zero-point and thermal terms of a rigid rotor and harmonic oscillator, with Grimme's free-rotor entropy for soft modes, at 1 mol/L. Each state is the lowest arrangement that was found for it, with no symmetry number or entropy of conformers, so values are for one bond. Changes of conformer and of hydrogen bonds, the moves of protons away from an intermediate's centre or within the reactants' and products' complexes, and a metal's uptake of water are all taken to be fast.", "barriers_and_rates": "The barrier is the largest rise in free energy along the path, from the separate reactants, their complex, or any intermediate that is reached before that rise's top. B3LYP-D4, with estimated thermal terms, judges which minima off the path are so reached. But where such a minimum seemed deep enough to raise the barrier, and its way in lay within about 30 kJ/mol of that top, ωB97M-V at 25 °C settles it for all methods. Every method's barrier is along the path that is lowest by ωB97M-V, which needn't be its own lowest. Rates are Eyring's, with no tunnelling or recrossing. The continuum is that of pure water at 25 °C at every temperature, which is a rough stand-in for a hot or concentrated bath, and its own entropy is counted in the energy. Bringing molecules together costs a gas's entropy here, so a barrier from the separate reactants probably grows too fast with temperature, by roughly 15 kJ/mol in 100 K, and these rates give no reliable activation energy."}, "known_errors": "These calculations missed their check against measurements, in every method. On 31 measured rates of molecules in water, ωB97M-V's barriers are 13 kJ/mol (17%) off on average, which is over a hundredfold in rate. It orders 49 of 53 clearly different pairs of molecules' rates rightly, but its differences are about as far off as the measured ones are large. Against 19 etch rates of Si, Ge and their compounds, each taken as one site's barrier, it's 27 kJ/mol (30%) off, and orders only 16 of 21 clear pairs rightly, so it doesn't predict selectivities. Its 22 activation energies are 30 kJ/mol (51%) too low on average. No molecule tested an oxidation, fluoride's attack on Si, or any bond of Si or Ge but Si–O, and nothing tested HfO₂, ZrO₂, a low-k film or any III–V compound but AlN. In our own tests, three new searches in place of the one, with an earlier and less thorough way of following them up, moved 102 barriers by 4 kJ/mol (6%) on average, 13 of them by over 10, and by at most 26. Converging and vibrating the structures again in a triple-zeta basis on every atom moved 21 smaller cases' barriers by 1.2 kJ/mol (1.4%) on average, and by at most 4. The forces leave out the grid's response. Adding it, on a finer grid, moved 34 structures' free energies by 0.3 kJ/mol on average (0.4% of a typical barrier), and by at most 3.", "separate_reactants": {"about": "The zero of every level is the cluster alone at 1 mol/L, and the etchant together with its waters at 1 mol/L, each in the continuum.", "cluster": {"centre": "Ge6", "centre's_charge": 1.8, "centre's_neighbours": [{"atoms": "Ge6–O5", "group": "O(Ge), which leaves", "length_ang": 1.78, "bond_order": 0.73, "charge": -0.94, "hydrogen_bonds_accepted": 0}, {"atoms": "Ge6–O7", "group": "OH", "length_ang": 1.769, "bond_order": 0.79, "charge": -0.87, "hydrogen_bonds_accepted": 0, "angle_from_the_leaving_atom": 110}, {"atoms": "Ge6–O8", "group": "OH", "length_ang": 1.774, "bond_order": 0.78, "charge": -0.88, "hydrogen_bonds_accepted": 0, "angle_from_the_leaving_atom": 110}, {"atoms": "Ge6–O9", "group": "OH", "length_ang": 1.768, "bond_order": 0.79, "charge": -0.87, "hydrogen_bonds_accepted": 0, "angle_from_the_leaving_atom": 111}], "highest_filled_eV": -11.494, "lowest_empty_eV": 0.254}, "etchant_with_its_waters": {"molecules": "H₂PO₄⁻ + 3 H₂O", "highest_filled_eV": -10.132}}, "mechanism": "associative: the centre takes a new group, and the bond breaks afterwards", "lowest_path_found": [{"point": "the reactants' complex", "molecules": "Ge₂H₆O₇ + H₂PO₄⁻ + 3 H₂O", "free_energy_at_25_C_kJ_per_mol": {"ωB97M-V": -13.0, "PBE0-D3(BJ)": -22.8, "r²SCAN-D4": -26.7, "LC-ωPBE-D3(BJ)": -13.3, "ωB97M-V in C-PCM": -28.4}, "energy_without_thermal_terms_by_ωB97M-V_kJ_per_mol": -88.5, "centre": "Ge6", "centre's_charge": 1.78, "centre's_neighbours": [{"atoms": "Ge6–O5", "group": "O(Ge), which leaves", "length_ang": 1.777, "bond_order": 0.73, "charge": -0.94, "hydrogen_bonds_accepted": 0}, {"atoms": "Ge6–O7", "group": "OH", "length_ang": 1.774, "bond_order": 0.78, "charge": -0.87, "hydrogen_bonds_accepted": 0, "angle_from_the_leaving_atom": 109}, {"atoms": "Ge6–O8", "group": "OH", "length_ang": 1.773, "bond_order": 0.77, "charge": -0.86, "hydrogen_bonds_accepted": 1, "angle_from_the_leaving_atom": 110}, {"atoms": "Ge6–O9", "group": "OH", "length_ang": 1.76, "bond_order": 0.81, "charge": -0.89, "hydrogen_bonds_accepted": 0, "angle_from_the_leaving_atom": 113}]}, {"point": "saddle 1", "what": "Between the two ends of its descents, Ge6–O10 forms.", "unstable_mode_per_cm": "87i", "that_mode_mostly_changes": ["Ge6–O10"], "free_energy_at_25_C_kJ_per_mol": {"ωB97M-V": 2.7, "PBE0-D3(BJ)": 5.0, "r²SCAN-D4": -3.7, "LC-ωPBE-D3(BJ)": 7.0, "ωB97M-V in C-PCM": -10.7}, "energy_without_thermal_terms_by_ωB97M-V_kJ_per_mol": -74.2, "centre": "Ge6", "centre's_charge": 1.74, "centre's_neighbours": [{"atoms": "Ge6–O5", "group": "O(Ge), which leaves", "length_ang": 1.783, "bond_order": 0.71, "charge": -0.92, "hydrogen_bonds_accepted": 1}, {"atoms": "Ge6–O7", "group": "OH", "length_ang": 1.806, "bond_order": 0.71, "charge": -0.9, "hydrogen_bonds_accepted": 0, "angle_from_the_leaving_atom": 98}, {"atoms": "Ge6–O8", "group": "OH", "length_ang": 1.78, "bond_order": 0.78, "charge": -0.86, "hydrogen_bonds_accepted": 0, "angle_from_the_leaving_atom": 115}, {"atoms": "Ge6–O9", "group": "OH", "length_ang": 1.794, "bond_order": 0.72, "charge": -0.84, "hydrogen_bonds_accepted": 1, "angle_from_the_leaving_atom": 116}, {"atoms": "Ge6–O10", "group": "O(P)", "length_ang": 2.36, "bond_order": 0.21, "charge": -1.03, "hydrogen_bonds_accepted": 0, "angle_from_the_leaving_atom": 87}]}, {"point": "intermediate 1", "what": "an adduct", "molecules": "Ge₂H₈PO₁₁⁻ + 3 H₂O", "free_energy_at_25_C_kJ_per_mol": {"ωB97M-V": -12.1, "PBE0-D3(BJ)": -8.8, "r²SCAN-D4": -20.6, "LC-ωPBE-D3(BJ)": -6.7, "ωB97M-V in C-PCM": -31.5}, "energy_without_thermal_terms_by_ωB97M-V_kJ_per_mol": -93.8, "centre": "Ge6", "centre's_charge": 1.73, "centre's_neighbours": [{"atoms": "Ge6–O5", "group": "O(Ge), which leaves", "length_ang": 1.804, "bond_order": 0.69, "charge": -0.95, "hydrogen_bonds_accepted": 0}, {"atoms": "Ge6–O7", "group": "OH", "length_ang": 1.808, "bond_order": 0.7, "charge": -0.85, "hydrogen_bonds_accepted": 1, "angle_from_the_leaving_atom": 120}, {"atoms": "Ge6–O8", "group": "OH", "length_ang": 1.844, "bond_order": 0.66, "charge": -0.92, "hydrogen_bonds_accepted": 0, "angle_from_the_leaving_atom": 95}, {"atoms": "Ge6–O9", "group": "OH", "length_ang": 1.821, "bond_order": 0.68, "charge": -0.84, "hydrogen_bonds_accepted": 1, "angle_from_the_leaving_atom": 118}, {"atoms": "Ge6–O14", "group": "O(P)", "length_ang": 1.978, "bond_order": 0.42, "charge": -0.97, "hydrogen_bonds_accepted": 0, "angle_from_the_leaving_atom": 86}]}, {"point": "saddle 2", "what": "Between the two ends of its descents, H28 moves from O16 to O5.", "unstable_mode_per_cm": "640i", "that_mode_mostly_changes": ["O5–H28", "O16–H28"], "free_energy_at_25_C_kJ_per_mol": {"ωB97M-V": 23.4, "PBE0-D3(BJ)": 20.4, "r²SCAN-D4": 6.3, "LC-ωPBE-D3(BJ)": 24.7, "ωB97M-V in C-PCM": 13.8}, "energy_without_thermal_terms_by_ωB97M-V_kJ_per_mol": -51.3, "centre": "Ge6", "centre's_charge": 1.73, "centre's_neighbours": [{"atoms": "Ge6–O5", "group": "O(Ge), which leaves", "length_ang": 2.001, "bond_order": 0.43, "charge": -0.86, "hydrogen_bonds_accepted": 1}, {"atoms": "Ge6–O7", "group": "OH", "length_ang": 1.807, "bond_order": 0.7, "charge": -0.85, "hydrogen_bonds_accepted": 1, "angle_from_the_leaving_atom": 85}, {"atoms": "Ge6–O8", "group": "OH", "length_ang": 1.798, "bond_order": 0.74, "charge": -0.88, "hydrogen_bonds_accepted": 0, "angle_from_the_leaving_atom": 87}, {"atoms": "Ge6–O9", "group": "OH", "length_ang": 1.842, "bond_order": 0.66, "charge": -0.92, "hydrogen_bonds_accepted": 0, "angle_from_the_leaving_atom": 176}, {"atoms": "Ge6–O10", "group": "O(P)", "length_ang": 1.832, "bond_order": 0.61, "charge": -0.96, "hydrogen_bonds_accepted": 0, "angle_from_the_leaving_atom": 89}], "other_changing_bonds": [{"atoms": "O5–H28", "length_ang": 1.224, "bond_order": 0.4}, {"atoms": "O16–H28", "length_ang": 1.197, "bond_order": 0.43}]}, {"point": "intermediate 2", "what": "an adduct", "molecules": "Ge₂H₈PO₁₁⁻ + 3 H₂O", "free_energy_at_25_C_kJ_per_mol": {"ωB97M-V": 15.9, "PBE0-D3(BJ)": 17.2, "r²SCAN-D4": 7.5, "LC-ωPBE-D3(BJ)": 19.8, "ωB97M-V in C-PCM": 0.7}, "energy_without_thermal_terms_by_ωB97M-V_kJ_per_mol": -62.2, "centre": "Ge6", "centre's_charge": 1.74, "centre's_neighbours": [{"atoms": "Ge6–O5", "group": "OH(Ge), which leaves", "length_ang": 2.153, "bond_order": 0.3, "charge": -0.81, "hydrogen_bonds_accepted": 0}, {"atoms": "Ge6–O7", "group": "OH", "length_ang": 1.784, "bond_order": 0.77, "charge": -0.86, "hydrogen_bonds_accepted": 0, "angle_from_the_leaving_atom": 82}, {"atoms": "Ge6–O8", "group": "OH", "length_ang": 1.848, "bond_order": 0.64, "charge": -0.86, "hydrogen_bonds_accepted": 1, "angle_from_the_leaving_atom": 176}, {"atoms": "Ge6–O9", "group": "OH", "length_ang": 1.786, "bond_order": 0.74, "charge": -0.86, "hydrogen_bonds_accepted": 1, "angle_from_the_leaving_atom": 83}, {"atoms": "Ge6–O10", "group": "O(P)", "length_ang": 1.798, "bond_order": 0.66, "charge": -0.95, "hydrogen_bonds_accepted": 0, "angle_from_the_leaving_atom": 85}]}, {"point": "saddle 3", "what": "Between the two ends of its descents, Ge6–O5 breaks.", "unstable_mode_per_cm": "70i", "that_mode_mostly_changes": ["O5–Ge6"], "free_energy_at_25_C_kJ_per_mol": {"ωB97M-V": 13.3, "PBE0-D3(BJ)": 14.9, "r²SCAN-D4": 7.8, "LC-ωPBE-D3(BJ)": 16.9, "ωB97M-V in C-PCM": -0.7}, "energy_without_thermal_terms_by_ωB97M-V_kJ_per_mol": -59.8, "note": "By ωB97M-V, with the thermal terms, it lies under a neighbouring minimum, and so is no barrier from that side.", "centre": "Ge6", "centre's_charge": 1.77, "centre's_neighbours": [{"atoms": "Ge6–O5", "group": "OH(Ge), which leaves", "length_ang": 2.45, "bond_order": 0.17, "charge": -0.83, "hydrogen_bonds_accepted": 0}, {"atoms": "Ge6–O7", "group": "OH", "length_ang": 1.806, "bond_order": 0.7, "charge": -0.85, "hydrogen_bonds_accepted": 1, "angle_from_the_leaving_atom": 178}, {"atoms": "Ge6–O8", "group": "OH", "length_ang": 1.77, "bond_order": 0.8, "charge": -0.86, "hydrogen_bonds_accepted": 0, "angle_from_the_leaving_atom": 78}, {"atoms": "Ge6–O9", "group": "OH", "length_ang": 1.783, "bond_order": 0.74, "charge": -0.84, "hydrogen_bonds_accepted": 1, "angle_from_the_leaving_atom": 78}, {"atoms": "Ge6–O10", "group": "O(P)", "length_ang": 1.782, "bond_order": 0.69, "charge": -0.95, "hydrogen_bonds_accepted": 0, "angle_from_the_leaving_atom": 81}]}, {"point": "the products' complex", "molecules": "GeH₄PO₇⁻ + GeH₄O₄ + 3 H₂O", "free_energy_at_25_C_kJ_per_mol": {"ωB97M-V": -3.8, "PBE0-D3(BJ)": -11.2, "r²SCAN-D4": -14.1, "LC-ωPBE-D3(BJ)": -4.3, "ωB97M-V in C-PCM": -10.6}, "energy_without_thermal_terms_by_ωB97M-V_kJ_per_mol": -80.2, "centre": "Ge6", "centre's_charge": 1.79, "centre's_neighbours": [{"atoms": "Ge6–O5", "group": "OH(Ge), which leaves", "length_ang": 3.45, "bond_order": 0, "charge": -0.86, "hydrogen_bonds_accepted": 1}, {"atoms": "Ge6–O7", "group": "OH", "length_ang": 1.759, "bond_order": 0.82, "charge": -0.88, "hydrogen_bonds_accepted": 0}, {"atoms": "Ge6–O8", "group": "OH", "length_ang": 1.775, "bond_order": 0.78, "charge": -0.84, "hydrogen_bonds_accepted": 1}, {"atoms": "Ge6–O9", "group": "OH", "length_ang": 1.77, "bond_order": 0.78, "charge": -0.85, "hydrogen_bonds_accepted": 1}, {"atoms": "Ge6–O10", "group": "O(P)", "length_ang": 1.78, "bond_order": 0.7, "charge": -0.95, "hydrogen_bonds_accepted": 0}]}], "barrier": {"at_25_C_kJ_per_mol": {"ωB97M-V": 36.3, "PBE0-D3(BJ)": 43.2, "r²SCAN-D4": 34.4, "LC-ωPBE-D3(BJ)": 37.9, "ωB97M-V in C-PCM": 45.3}, "range_over_the_methods_kJ_per_mol": 10.9, "that_range_as_percent_of_ωB97M-V's_barrier": 30, "by_ωB97M-V_it_runs": "from the reactants' complex to saddle 2", "its_parts_by_ωB97M-V_kJ_per_mol": {"energy_in_a_vacuum": 51.2, "the_continuum": -14.0, "zero_point_energy": -5.5, "thermal_enthalpy": -3.0, "minus_T_times_entropy": 7.6}, "the_same_rise_by_the_structures'_B3LYP-D4_kJ_per_mol": 38.0}, "rates": [{"celsius": 25, "barrier_by_ωB97M-V_kJ_per_mol": 36.3, "log10_of_the_rate_per_second_with_1_mol_per_L_of_etchant": {"ωB97M-V": 6.4, "PBE0-D3(BJ)": 5.2, "r²SCAN-D4": 6.8, "LC-ωPBE-D3(BJ)": 6.2, "ωB97M-V in C-PCM": 4.9}, "log10_of_the_dilute_rate_constant_from_the_separate_reactants_by_ωB97M-V_L_per_mol_s": 8.7}, {"celsius": 80, "barrier_by_ωB97M-V_kJ_per_mol": 37.4, "log10_of_the_rate_per_second_with_1_mol_per_L_of_etchant": {"ωB97M-V": 7.3, "PBE0-D3(BJ)": 6.3, "r²SCAN-D4": 7.8, "LC-ωPBE-D3(BJ)": 7.1, "ωB97M-V in C-PCM": 6.1}}, {"celsius": 160, "barrier_by_ωB97M-V_kJ_per_mol": 56.4, "log10_of_the_rate_per_second_with_1_mol_per_L_of_etchant": {"ωB97M-V": 6.2, "PBE0-D3(BJ)": 6.5, "r²SCAN-D4": 8.2, "LC-ωPBE-D3(BJ)": 6.0, "ωB97M-V in C-PCM": 7.3}}], "another_path": {"mechanism": "associative: the centre takes a new group, and the bond breaks afterwards", "points": ["the reactants' complex", "saddle 1", "intermediate 1", {"point": "saddle 4", "what": "Between the two ends of its descents, Ge6–O5 breaks, H28 moves from O16 to O5 and H29 moves from O12 to O16.", "unstable_mode_per_cm": "300i", "that_mode_mostly_changes": ["O12–H29", "O16–H29"], "free_energy_at_25_C_kJ_per_mol": {"ωB97M-V": 26.7, "PBE0-D3(BJ)": 24.4, "r²SCAN-D4": 9.9, "LC-ωPBE-D3(BJ)": 27.3, "ωB97M-V in C-PCM": 11.7}, "energy_without_thermal_terms_by_ωB97M-V_kJ_per_mol": -46.0, "centre": "Ge6", "centre's_charge": 1.72, "centre's_neighbours": [{"atoms": "Ge6–O5", "group": "O(Ge), which leaves", "length_ang": 1.959, "bond_order": 0.48, "charge": -0.92, "hydrogen_bonds_accepted": 1}, {"atoms": "Ge6–O7", "group": "OH", "length_ang": 1.877, "bond_order": 0.6, "charge": -0.88, "hydrogen_bonds_accepted": 1, "angle_from_the_leaving_atom": 178}, {"atoms": "Ge6–O8", "group": "OH", "length_ang": 1.8, "bond_order": 0.75, "charge": -0.88, "hydrogen_bonds_accepted": 0, "angle_from_the_leaving_atom": 89}, {"atoms": "Ge6–O9", "group": "OH", "length_ang": 1.802, "bond_order": 0.71, "charge": -0.87, "hydrogen_bonds_accepted": 1, "angle_from_the_leaving_atom": 89}, {"atoms": "Ge6–O10", "group": "O(P)", "length_ang": 1.835, "bond_order": 0.59, "charge": -0.96, "hydrogen_bonds_accepted": 0, "angle_from_the_leaving_atom": 88}], "other_changing_bonds": [{"atoms": "O5–H28", "length_ang": 1.512, "bond_order": 0.2}, {"atoms": "O12–H29", "length_ang": 1.315, "bond_order": 0.33}, {"atoms": "O16–H28", "length_ang": 1.041, "bond_order": 0.63}, {"atoms": "O16–H29", "length_ang": 1.129, "bond_order": 0.5}]}, "the products' complex"], "barrier_at_25_C_kJ_per_mol": {"ωB97M-V": 39.7, "PBE0-D3(BJ)": 47.2, "r²SCAN-D4": 36.6, "LC-ωPBE-D3(BJ)": 40.6, "ωB97M-V in C-PCM": 43.3}}, "net_reaction": {"about": "That bond's reaction with the neutral reagent, between separate molecules in the continuum with no explicit water, each at 1 mol/L but for water, which is pure. Against eight measured equilibria, ωB97M-V's net reactions are 28 kJ/mol (109%) too favourable for the four in which HF replaces a borate's OH, and 6 (47%) off on average for the rest.", "smiles": "O=P(O)(O)O + [OH][Ge]([OH])([OH])[O][Ge]([OH])([OH])[OH] >> O=P(O)(O)[O][Ge]([OH])([OH])[OH] + [OH][Ge]([OH])([OH])[OH]", "free_energy_at_25_C_kJ_per_mol": {"ωB97M-V": -1.2, "PBE0-D3(BJ)": -1.5, "r²SCAN-D4": -0.5, "LC-ωPBE-D3(BJ)": -1.7, "CCSD(T)": -0.3, "ωB97M-V in C-PCM": 4.0}, "energy_without_thermal_terms_by_ωB97M-V_kJ_per_mol": -1.3}, "other_saddles_or_held_points": {"about": "These are the structures' own B3LYP-D4 energies, with no thermal terms, above the reactants' complex. None is on the paths above.", "list": [{"between": ["the reactants' complex", "an adduct"], "is_a_saddle": true, "energy_kJ_per_mol": 52.9, "changing_bonds_ang": ["Ge–O 1.98", "O–H 1.21", "O–H 1.49", "O–H 1.21", "O–H 1.04"]}, {"between": ["an adduct", "an adduct"], "is_a_saddle": true, "energy_kJ_per_mol": 58.5, "changing_bonds_ang": ["O–H 1.16", "O–H 1.52", "O–H 1.27", "O–H 1.03"]}, {"between": ["intermediate 2", "an adduct"], "is_a_saddle": true, "energy_kJ_per_mol": 64.0, "changing_bonds_ang": ["O–H 1.21", "O–H 1.47", "O–H 1.21", "O–H 1.05"]}]}, "starts_in_the_search": 11159, "series": ["Ge–OGe(OH)₃, with OH or F on the centre, in which what changes is the number of F groups on the centre", "Ge(OH)₃ bound to a bridge or a halogen, in which what changes is the group that leaves", "M(OH)₃–OM(OH)₃, in which what changes is the element M", "Ge(OH)₃–OGe(OH)₃ with each etchant"], "structures_ang": {"the separate cluster": ["O -1.713 0.677 0.645", "Ge -0.489 -0.357 1.429", "O 0.066 0.239 2.997", "O -1.063 -1.975 1.843", "O 0.837 -0.387 0.258", "Ge 0.955 0.186 -1.424", "O 2.352 1.255 -1.607", "O -0.570 0.955 -1.904", "O 1.410 -1.136 -2.508", "H -2.595 0.633 1.051", "H 0.411 1.146 2.950", "H -1.401 -2.460 1.071", "H 2.268 2.072 -1.087", "H -1.192 0.974 -1.143", "H 0.725 -1.821 -2.571"], "the reactants' complex": ["O 1.535 -0.633 -1.520", "Ge 1.992 -1.771 -0.237", "O 0.876 -3.137 -0.139", "O 3.645 -2.343 -0.506", "O 2.135 -0.920 1.315", "Ge 0.959 -0.072 2.344", "O 1.603 0.005 3.995", "O 0.702 1.569 1.723", "O -0.543 -0.966 2.555", "O -1.102 -0.298 -1.690", "P -2.072 -0.981 -0.756", "O -2.995 0.083 -0.034", "O -3.132 -1.854 -1.587", "O -1.475 -1.940 0.245", "O -0.828 2.388 -1.804", "O -1.809 2.238 0.774", "O 1.704 2.029 -0.705", "H 0.540 -0.550 -1.602", "H -0.053 -2.784 -0.032", "H 3.745 -2.793 -1.361", "H 2.340 0.631 4.080", "H 1.138 1.732 0.832", "H -0.906 -1.314 1.694", "H 1.804 1.102 -1.022", "H -3.546 -1.378 -2.327", "H -1.521 2.530 -0.120", "H -0.995 1.413 -1.878", "H -0.964 1.993 1.220", "H -2.518 0.910 0.327", "H -1.142 2.786 -2.629", "H 0.882 2.325 -1.156"], "saddle 1": ["O 2.848 1.044 -1.622", "Ge 1.167 0.528 -1.510", "O 1.089 -1.241 -1.558", "O 0.333 1.306 -2.860", "O 0.379 1.130 -0.019", "Ge 0.744 0.770 1.689", "O 1.803 2.197 2.014", "O -0.575 1.117 2.834", "O 1.936 -0.535 1.994", "O -0.556 -1.179 1.413", "P -1.747 -1.535 0.555", "O -2.913 -0.478 0.763", "O -2.410 -2.888 1.099", "O -1.471 -1.760 -0.909", "O -2.153 0.173 -2.705", "O -2.297 1.773 -0.419", "O 4.180 -0.163 0.410", "H 3.397 0.618 -0.908", "H 0.167 -1.537 -1.330", "H -0.588 0.947 -2.933", "H 2.094 2.231 2.938", "H -1.207 0.379 2.814", "H 1.492 -1.389 1.851", "H 3.418 -0.372 1.002", "H -2.527 -2.916 2.064", "H -2.406 1.427 -1.330", "H -1.980 -0.605 -2.115", "H -1.327 1.703 -0.269", "H -2.719 0.429 0.353", "H -2.697 -0.149 -3.439", "H 4.526 -1.024 0.133"], "intermediate 1": ["O -0.045 -2.172 -0.940", "Ge 1.060 -2.017 0.445", "O 0.201 -2.057 1.992", "O 1.977 -3.541 0.587", "O 2.279 -0.745 0.225", "Ge 1.973 1.031 0.143", "O 1.344 1.765 -1.385", "O 3.716 1.477 -0.264", "O 1.902 1.957 1.708", "O -2.083 1.893 0.420", "P -1.111 1.047 1.333", "O -1.812 -0.105 1.990", "O -0.594 2.113 2.377", "O 0.083 0.568 0.498", "O -2.696 -1.826 -0.069", "O -2.902 0.396 -1.575", "O -0.316 -0.080 -2.613", "H -0.070 -1.374 -1.544", "H -0.530 -1.396 2.043", "H 2.585 -3.677 -0.157", "H 2.081 2.085 -1.930", "H 4.340 1.043 0.337", "H 2.684 2.520 1.829", "H -2.497 -1.299 0.737", "H 0.399 2.238 2.274", "H -2.962 -0.480 -1.101", "H -1.802 -2.085 -0.389", "H -3.758 0.543 -2.005", "H -2.464 1.377 -0.360", "H 0.251 0.630 -2.233", "H -1.234 0.173 -2.375"], "saddle 2": ["O 3.220 0.618 -1.312", "Ge 1.452 0.479 -1.365", "O 0.896 -1.144 -1.820", "O 0.982 1.641 -2.608", "O 0.741 0.923 0.216", "Ge 1.252 0.213 2.016", "O 2.664 -0.507 1.148", "O 1.140 1.902 2.622", "O 1.839 -0.466 3.624", "O -0.358 -0.658 2.090", "P -1.081 -1.678 1.123", "O -2.201 -0.974 0.391", "O -1.822 -2.687 2.135", "O -0.076 -2.423 0.289", "O -1.767 1.670 -2.584", "O -1.586 1.564 0.082", "O -1.908 -0.997 -2.378", "H 3.494 0.228 -0.457", "H 0.587 -1.657 -1.014", "H 0.000 1.712 -2.697", "H 3.193 -1.049 1.755", "H 0.884 2.501 1.904", "H 1.190 -0.321 4.328", "H -0.935 -1.113 -2.402", "H -1.211 -3.251 2.639", "H -1.752 1.760 -0.881", "H -2.396 2.115 -3.172", "H -0.418 1.308 0.150", "H -1.973 0.646 0.229", "H -1.946 0.691 -2.642", "H -2.104 -1.045 -1.412"], "intermediate 2": ["O 1.663 2.830 -2.982", "Ge 1.481 1.337 -2.042", "O 3.154 0.800 -1.843", "O 0.417 0.220 -2.888", "O 0.811 1.714 -0.410", "Ge 0.758 0.271 1.187", "O 1.426 1.644 2.110", "O 0.586 -0.949 2.564", "O 1.853 -0.649 0.118", "O -1.024 0.322 0.951", "P -2.029 -0.239 -0.148", "O -2.932 0.876 -0.586", "O -2.904 -1.298 0.665", "O -1.254 -0.954 -1.235", "O 0.462 -2.914 -0.477", "O -1.389 3.110 -0.627", "O -1.150 -2.899 1.896", "H 0.818 3.140 -3.349", "H 3.135 0.116 -1.142", "H -0.230 -0.220 -2.257", "H 1.492 1.395 3.046", "H 1.447 -1.302 2.838", "H 1.479 -1.556 -0.048", "H -0.513 -2.220 2.251", "H -1.415 -3.449 2.648", "H -1.583 3.648 0.156", "H 0.036 -3.201 0.354", "H -0.015 2.303 -0.450", "H -2.046 2.363 -0.604", "H -0.198 -2.273 -0.842", "H -2.335 -1.969 1.145"], "saddle 3": ["O 3.062 1.163 -1.599", "Ge 1.324 0.964 -1.901", "O 0.849 -0.670 -2.376", "O 1.014 2.066 -3.247", "O 0.465 1.461 -0.405", "Ge 0.872 0.235 1.677", "O 1.108 -0.680 3.216", "O 0.896 1.913 2.239", "O 2.250 -0.272 0.665", "O -0.776 -0.347 1.328", "P -1.318 -1.534 0.392", "O -2.497 -1.010 -0.377", "O -1.873 -2.601 1.437", "O -0.166 -2.108 -0.390", "O -1.668 2.003 -3.677", "O -2.155 1.540 -1.020", "O 0.015 -3.191 3.196", "H 3.259 0.698 -0.763", "H 0.482 -1.203 -1.610", "H 0.050 2.053 -3.492", "H 1.999 -0.578 3.588", "H 0.804 2.505 1.472", "H 2.607 -1.125 0.963", "H -0.335 -3.380 4.080", "H -1.186 -2.884 2.117", "H -2.376 0.594 -0.780", "H -1.941 1.220 -4.178", "H -0.516 1.555 -0.563", "H -2.767 2.100 -0.521", "H -1.939 1.819 -2.744", "H 0.456 -2.308 3.273"], "the products' complex": ["O 2.461 1.116 -1.645", "Ge 0.887 1.264 -2.439", "O 0.081 -0.275 -2.769", "O 1.314 1.993 -4.003", "O -0.123 2.352 -1.455", "Ge 0.463 0.866 1.603", "O 0.456 2.582 1.215", "O 0.386 0.558 3.350", "O 1.904 0.151 0.865", "O -1.085 0.204 1.026", "P -1.654 -1.087 0.272", "O -2.909 -0.685 -0.438", "O -2.047 -2.080 1.452", "O -0.554 -1.688 -0.578", "O 1.558 -2.498 0.822", "O -2.732 1.782 -1.535", "O -0.008 -2.358 3.122", "H 2.347 0.760 -0.729", "H -0.145 -0.787 -1.942", "H 0.538 2.136 -4.568", "H 0.281 2.664 0.240", "H 1.203 0.808 3.814", "H 1.901 -0.847 0.873", "H 0.147 -1.440 3.419", "H -1.305 -2.231 2.117", "H -2.838 0.867 -1.162", "H 2.155 -3.126 0.389", "H -1.099 2.134 -1.511", "H -3.050 1.722 -2.448", "H 0.789 -2.347 0.205", "H 0.679 -2.510 2.434"], "saddle 4": ["O 1.699 2.791 -2.848", "Ge 1.542 1.271 -1.926", "O 3.245 0.752 -1.881", "O 0.505 0.172 -2.854", "O 0.864 1.612 -0.327", "Ge 0.875 0.252 1.083", "O 0.837 -1.034 2.449", "O 1.557 1.486 2.203", "O 1.868 -0.799 0.009", "O -0.956 0.204 0.974", "P -1.974 -0.269 -0.122", "O -2.792 0.946 -0.552", "O -2.957 -1.240 0.665", "O -1.288 -1.005 -1.244", "O 0.338 -3.062 -0.449", "O -1.326 2.896 -0.532", "O -1.186 -2.780 1.968", "H 0.836 3.146 -3.113", "H 3.286 0.008 -1.251", "H -0.167 -0.268 -2.263", "H 0.633 -0.616 3.300", "H 1.684 2.317 1.718", "H 1.468 -1.701 -0.069", "H -0.460 -2.146 2.230", "H -1.393 -3.300 2.759", "H -1.490 3.443 0.255", "H -0.092 -3.267 0.404", "H -0.395 2.445 -0.411", "H -2.061 2.040 -0.539", "H -0.273 -2.388 -0.834", "H -2.427 -1.904 1.199"]}, "run_times": ["search by a learned potential (OrbMol-v2) plus a model of solvation (31 atoms): 1,097 s on 32 vCPUs (Intel Xeon).", "convergence of saddles, with the descents to their ends, by B3LYP-D4 in C-PCM water, in PySCF, 7 runs (31 atoms): 758 to 1,914 s each on 16 vCPUs (AMD EPYC, Intel Xeon).", "relaxation of the lowest candidates by B3LYP-D4 in C-PCM water, in PySCF, 4 runs (31 atoms): 718 to 1,078 s each on 16 vCPUs (AMD EPYC, Intel Xeon).", "vibrations by B3LYP-D4 in C-PCM water, in PySCF, 8 runs (31 atoms): 1,112 to 1,789 s each on 32 vCPUs (AMD EPYC).", "search by a learned potential (OrbMol-v2) plus a model of solvation, 3 runs (14 to 16 atoms): 130 to 438 s each on 16 vCPUs (AMD EPYC).", "relaxation of the lowest candidates by B3LYP-D4 in C-PCM water, in PySCF, 2 runs (14 to 15 atoms): 247 to 366 s each on 8 vCPUs (Intel Xeon).", "vibrations by B3LYP-D4 in C-PCM water, in PySCF, 3 runs (14 to 16 atoms): 207 to 256 s each on 16 vCPUs (AMD EPYC, Intel Xeon).", "relaxation of the lowest candidates by B3LYP-D4 in C-PCM water, in PySCF, 3 runs (8 to 16 atoms): 66 to 199 s each on 4 vCPUs (AMD EPYC, Intel Xeon).", "search by a learned potential (OrbMol-v2) plus a model of solvation, 2 runs (8 to 9 atoms): 161 to 198 s each on 4 vCPUs (AMD EPYC, Intel Xeon).", "vibrations by B3LYP-D4 in C-PCM water, in PySCF, 2 runs (8 to 9 atoms): 79 to 126 s each on 4 vCPUs (AMD EPYC).", "def2-TZVPD single points in PySCF, in four functionals in SMD water, and in ωB97M-V also in C-PCM and a vacuum, 8 runs (31 atoms): 695 to 1,021 s each on 16 vCPUs (AMD EPYC, Intel Xeon).", "def2-TZVPD single points in PySCF, in four functionals in SMD water, and in ωB97M-V also in C-PCM and a vacuum, 5 runs (8 to 16 atoms): 103 to 336 s each on 4 vCPUs (AMD EPYC)."]}